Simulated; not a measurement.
{"formula": "Sc2WMoC3", "space_group": "Cm", "property": "plasma frequency and Fermi velocity", "method": {"name": "r²SCAN", "program": "The DFT code and BoltzTraP2 26.3.1", "known_error": "In our tests on 28 metals, its plasma frequencies missed the measured ones by 13% in the median and were mostly too high, most of all in the magnets Fe and FeSn, at 1.7 and 2.6 times the measured."}, "notes": ["BoltzTraP2 interpolated the bands from 614 irreducible k-points. The sums over the Fermi surface are at 300 K, without spin–orbit coupling. The plasma frequency is Drude's, unscreened. All electrons are taken to have one mean free path λ, which isn't calculated. Correlations that make electrons heavier are left out."], "values": {"plasma_frequency_eV": 3.45, "rms_fermi_velocity_1e5_m_per_s": 4.69, "resistivity_times_mean_free_path_1e-16_ohm_m2": 20.6, "lowest_plasma_frequency_eV": 2.45, "highest_plasma_frequency_eV": 4.18, "resistivity_times_mean_free_path_along_best_axis_1e-16_ohm_m2": 14.6, "resistivity_times_mean_free_path_along_worst_axis_1e-16_ohm_m2": 38.5}, "structure": {"cell": {"a": 10.96, "b": 3.192, "c": 5.464, "beta": 108.07}, "sites": [["Sc", "2a", 0, 0, 0], ["Sc", "2a", 0.2322, 0, 0.6871], ["W", "2a", 0.4665, 0, 0.5065], ["Mo", "2a", 0.7648, 0, 0.1743], ["C", "2a", 0.3705, 0, 0.0991], ["C", "2a", 0.6159, 0, 0.8395], ["C", "2a", 0.8639, 0, 0.5858]], "relaxed_in": "r²SCAN", "starting_structure": "a calculated one from the Open Quantum Materials Database"}, "ground_state": {"method": "r²SCAN", "program": "dft", "energy_above_hull_meV_per_atom": 0, "magnetic_order": "none"}, "notes_on_the_results": {"notes": ["The plasma frequency is 4.18 eV at 22° from [101], 3.49 along b and 2.45 at 16° from [10−1], with a root mean square of 3.45. On their own k-mesh, these sums have 0.27 states per eV and atom at the Fermi level.", "The resistivity times λ is 14.6 × 10⁻¹⁶ Ω m² at 23° from [101], 19.7 along b and 38.5 at 15° from [10−1], with a harmonic mean of 20.6."]}, "run_times": {"this_property": ["r²SCAN single point with band energies, 3 runs (7 atoms, 525 k-points): from 11 s (bands at 320 k-points) to 14 s (bands at 614 k-points) on 16 vCPUs (AMD EPYC), summing to 39 s.", "BoltzTraP2, band interpolation and Boltzmann transport, 2 runs (7 atoms, 4 bands): 4 s (262 irreducible k-points) and 5 s (614 irreducible k-points) on 4 vCPUs (AMD EPYC).", "Together these used 11 vCPU-minutes."]}}